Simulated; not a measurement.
{"formula": "TiO2", "space_group": "I4_1/amd", "property": "a dopant's or impurity's charge states, levels and formation energy", "of": {"defect": "Br on O's site"}, "series": ["Guests on O's site in TiO2 (I4_1/amd)", "Br on O's site in different crystals"], "results": {"r²SCAN": {"method": {"name": "r²SCAN supercell at one k-point, searched from several starting structures in PBEsol, with more supplied afterwards, corrected for its size, and set against HSE06's band edges, with the energies of the states that are stable or nearly so from a larger supercell of 144 atoms", "program": "VASP 6.6.1 for the supercells and the alignment of the band edges, and our DFT code for the host's permittivities, gap in HSE06 and competing phases, with our own scripts for the search, the relaxations and the size correction", "known_error": "As it's run here, 16 levels of single donors were 0.12 eV from measured ones on average, or 39% of their mean depth. It gave no value for 4 more, which may be the harder ones. The tests of the method as it's run here weren't blind: the calculation, and our rules for which values count, were refined after results on those cases had been seen, though nothing was fitted to them. With earlier builds and no larger supercell, a blind test missed our pass mark on 20 donors, whose depths were 0.15 eV from measured ones on average (75% of the mean depth). Formation energies were checked only for 8 interstitial 3d metals in Si, and were 0.43 eV (16%) from measured ones on average, and mostly too low.", "formation_energies": "They are VASP's, all lowered by 0.18 eV, which is our DFT code's difference from it on single points at a charge of +1, each with its own elements. That is because VASP's PAW files here are lighter. At a charge of +7 the shifted energy still lies about 0.42 eV above our DFT code's."}, "values": {"host_band_gap_in_HSE06_eV": 3.63, "stable_charges": [7, 5, 3, 1, 0], "further_charges_may_be_stable": true, "transition_levels": [{"charges": "+7/+5", "above_valence_band_eV": 0.81, "below_conduction_band_eV": 2.82}, {"charges": "+5/+3", "above_valence_band_eV": 1.18, "below_conduction_band_eV": 2.45}, {"charges": "+3/+1", "above_valence_band_eV": 1.46, "below_conduction_band_eV": 2.17}, {"charges": "+1/0", "rests_on": "a hydrogen-like model with r²SCAN's band mass", "above_valence_band_eV": 3.63, "below_conduction_band_eV": 0.0, "kind": "shallow donor"}], "formation_energy_with_fermi_level_at_valence_band_top_eV": {"+7": -7.66, "+6": -6.83, "+5": -6.03, "+4": -4.56, "+3": -3.66, "+2": -1.83, "+1": -0.74, "0": 2.89}, "formation_energy_with_fermi_level_in_mid_gap_eV": 1.08, "growth_for_these_energies": {"favours_the_defect": "most", "chemical_potentials_from_elements_at_0_K_eV": {"Br": -1.27, "O": -3.99}, "in_equilibrium_with": ["solid TiBr₃ (structure by analogy)", "solid Ti₅O₉"]}, "capture_of_a_carrier": {"charge_before": 2, "captures": "hole", "zero_phonon_line_eV": 1.83, "relaxation_energy_eV": 1.56, "mean_phonon_energy_meV": null, "huang_rhys_factor": null, "classical_barrier_to_nonradiative_capture_eV": 0.01, "emission_peak_if_radiative_eV": null, "emission_width_at_300_K_eV": null}}, "bader_charges": {"method": "Bader's partition of r²SCAN's density in our DFT code, on VASP's structures and spins, in units of e. They are usually much smaller than formal charges.", "by_the_cell's_charge": {"+7": {"guest": 1.95, "atom_that_it_replaces": -1.19, "nearest_neighbours": [{"element": "O", "count": 4, "mean_charge": -1.01, "in_the_perfect_crystal": -1.19}]}, "+5": {"guest": 1.13, "atom_that_it_replaces": -1.19, "nearest_neighbours": [{"element": "O", "count": 4, "mean_charge": -1.08, "in_the_perfect_crystal": -1.19}]}, "+3": {"guest": 0.23, "atom_that_it_replaces": -1.19, "nearest_neighbours": [{"element": "O", "count": 2, "mean_charge": -1.07, "in_the_perfect_crystal": -1.19}]}, "+1": {"guest": -0.5, "atom_that_it_replaces": -1.19, "nearest_neighbours": [{"element": "Ti", "count": 3, "mean_charge": 2.3, "in_the_perfect_crystal": 2.37}, {"element": "O", "count": 4, "mean_charge": -1.18, "in_the_perfect_crystal": -1.19}]}}}, "second_code": {"method": "Our DFT code repeated the stable states in r²SCAN as single points on VASP's structures and spins, with its own PAW files and its own energies of the elements. It then searched each for a lower electronic state, with the spin free and the atoms held. The structures, the band edges, any change in a larger supercell and any hydrogen-like estimate are taken from the first calculation, so those aren't checked.", "levels_above_valence_band": {"(+7/+5)": {"VASP_eV": 0.81, "dft_eV": 0.91, "difference_as_percent_of_the_gap": 2.6}, "(+5/+3)": {"VASP_eV": 1.18, "dft_eV": 1.25, "difference_as_percent_of_the_gap": 1.7}, "(+3/+1)": {"VASP_eV": 1.46, "dft_eV": 1.51, "difference_as_percent_of_the_gap": 1.4}}, "formation_energy_from_the_elements_in_mid_gap": {"VASP_eV": 3.98, "dft_eV": 3.79, "difference_as_percent": -4.7}, "search_by_charge": {"+7": "It found no state more than 0.05 eV lower.", "+5": "It found no state more than 0.05 eV lower.", "+3": "It found no state more than 0.05 eV lower.", "+1": "It found no state more than 0.05 eV lower."}}, "g0w0": {"method": "Our DFT code ran G₀W₀ from r²SCAN, without spin–orbit coupling, on the host's own cell, with a k-mesh of 4×4×4, and on the defect's closed shells, with the supercell's 72 sites and one k-point. A closed shell's quasiparticle gives the level with the atoms held, and our own code corrects that for the cell's size, taking its charge as a point. VASP's energy of the relaxation that follows is added where an electron leaves, and subtracted where one arrives. A level that takes several electrons at once is the mean of its steps. These levels weren't converged in the cell's size or checked against measurements, and a d or f level can depend strongly on the functional from which G₀W₀ starts.", "host's_gap_eV": 3.52, "levels": {"(+7/+5)": {"r²SCAN's_level_as_percent_of_HSE06's_gap": 22, "G₀W₀'s_level_above_its_valence_band_eV": 0.57, "as_percent_of_its_gap": 16, "steps": [{"from_charge": 7, "to_charge": 6, "G₀W₀'s_level_with_the_atoms_held_eV": 2.54, "r²SCAN's_relaxation_energy_eV": 1.49, "change_in_a_larger_supercell_eV": -0.29}, {"from_charge": 5, "to_charge": 6, "G₀W₀'s_level_with_the_atoms_held_eV": -0.2, "r²SCAN's_relaxation_energy_eV": 0.73, "change_in_a_larger_supercell_eV": -0.15}]}}}}, "HSE06": {"method": {"name": "HSE06 supercell at one k-point, with the atoms relaxed from where r²SCAN left them after a search in PBEsol, and from the structures that were supplied afterwards, and corrected for its size, with r²SCAN's changes of energy in a larger supercell of 144 atoms", "program": "Our DFT code, after the semilocal runs in VASP 6.6.1, with our own scripts for the search, the relaxations and the size correction", "known_error": "As it's run here, 19 levels of single donors were 0.10 eV from measured ones on average, or 32% of their mean depth. It gave no value for 1 more, which may be the harder ones. The tests of the method as it's run here weren't blind: the calculation, and our rules for which values count, were refined after results on those cases had been seen, though nothing was fitted to them. With an earlier build of VASP, no larger supercell and the atoms held, a blind test missed our pass mark on 20 donors, whose depths were 0.13 eV from measured ones on average (59% of the mean depth)."}, "values": {"host_band_gap_eV": 3.67, "stable_charges": [7, 5, 3, 1, 0], "further_charges_may_be_stable": true, "transition_levels": [{"charges": "+7/+5", "above_valence_band_eV": 1.1, "below_conduction_band_eV": 2.58}, {"charges": "+5/+3", "above_valence_band_eV": 1.4, "below_conduction_band_eV": 2.27}, {"charges": "+3/+1", "above_valence_band_eV": 1.64, "below_conduction_band_eV": 2.03}, {"charges": "+1/0", "rests_on": "a hydrogen-like model with r²SCAN's band mass", "above_valence_band_eV": 3.67, "below_conduction_band_eV": 0.0, "kind": "shallow donor"}]}}, "DD-RSH-CAM": {"method": {"name": "DD-RSH-CAM supercell at one k-point, with the atoms relaxed from where r²SCAN left them after a search in PBEsol, and from the structures that were supplied afterwards, and corrected for its size, with r²SCAN's changes of energy in a larger supercell of 144 atoms", "program": "Our DFT code, after the semilocal runs in VASP 6.6.1, with our own scripts for the search, the relaxations and the size correction", "known_error": "As it's run here, 20 levels of single donors were 0.15 eV from measured ones on average, or 50% of their mean depth, and mostly too deep. The tests of the method as it's run here weren't blind: the calculation, and our rules for which values count, were refined after results on those cases had been seen, though nothing was fitted to them. With an earlier build of VASP, no larger supercell and the atoms held, a blind test missed our pass mark on 17 donors, whose depths were 0.19 eV from measured ones on average (79% of the mean depth)."}, "values": {"host_band_gap_eV": 4.66, "stable_charges": [7, 5, 3, 1, 0], "further_charges_may_be_stable": true, "transition_levels": [{"charges": "+7/+5", "above_valence_band_eV": 1.65, "below_conduction_band_eV": 3.01}, {"charges": "+5/+3", "above_valence_band_eV": 1.94, "below_conduction_band_eV": 2.72}, {"charges": "+3/+1", "above_valence_band_eV": 2.12, "below_conduction_band_eV": 2.54}, {"charges": "+1/0", "above_valence_band_eV": 4.34, "below_conduction_band_eV": 0.32}]}}}, "formation_energy_from_the_elements_in_mid_gap": {"about": "The guest comes from its element at 0 K, and any atom that it replaces returns to its own, so no compound limits their chemical potentials. The Fermi level is in the middle of HSE06's gap, and each method has its own lowest charge there. The elements have r²SCAN's structures and magnetic orders in each method, but for weak moments and moves worth under 0.05 eV, and any change that r²SCAN found in a larger supercell is added in each, unless the notes on HSE06 say otherwise. Unless it's noted otherwise, the r²SCAN and rev-vdW-DF2 values are VASP's, shifted by our DFT code's difference from it on single points in r²SCAN. The HSE06 value comes from the same code and supercells as its levels, with no dispersion forces. The rev-vdW-DF2 value comes from single points in VASP on r²SCAN's structures and spins, at each charge within 0.5 eV of the lowest in r²SCAN. HSE06's and rev-vdW-DF2's formation energies haven't been checked against measurements.", "r²SCAN": {"program": "VASP, shifted towards our DFT code", "charge": 1, "energy_eV": 3.79}, "HSE06": {"program": "our DFT code", "charge": 1, "energy_eV": 3.52, "by_charge_with_fermi_level_at_valence_band_top_eV": {"+7": -6.6, "+5": -4.41, "+3": -1.61, "+1": 1.68}}, "rev-vdW-DF2": {"program": "VASP, shifted towards our DFT code", "charge": 1, "energy_eV": 3.74}, "agreement": {"on_the_sign": "they agree", "spread_eV": 0.27, "spread_as_percent_of_the_mean_size": 7}}, "explaining_quantities": {"about": "These are for the first supercell, and the charges that came out stable, except those whose energy is only an estimate. Each functional relaxes from the last one's structure, and stops once it's predicted to gain under 8 meV more (16 in r²SCAN, after its first step), so distances may be a few hundredths of an Å off its own minimum, or still the last one's. One k-point can split bonds that should be equal, by as much as 6% for a soft centre in a narrow gap, and so a splitting of that size doesn't show a real distortion. A guest's move off its site may be false too. Orbitals are Kohn–Sham ones at the supercell's one k-point, which misses the band edges, and count from that functional's own valence-band top with no correction for the cell's charge, so they aren't transition levels. The nearest atoms needn't all be bonded.", "host_band_edges_on_r²SCAN's_structure_with_the_mean_potentials_aligned": {"r²SCAN": {"valence_band_top_eV": 0.0, "conduction_band_bottom_eV": 2.51}, "HSE06": {"valence_band_top_eV": -0.63, "conduction_band_bottom_eV": 3.0}}, "host_static_permittivity_in_r²SCAN_principal_values": [27.2, 58.1, 58.1], "r²SCAN": {"moments_and_shares": "within VASP's atomic spheres", "nearest_atoms_of_the_replaced_atom_Å": {"Ti": [1.93, 1.93, 1.99]}, "by_charge": {"+7": {"nearest_atoms_Å": {"O": [1.74, 1.74, 1.84, 1.84]}, "guest_off_its_site_Å": 2.29, "largest_move_of_a_host_atom_Å": 0.37, "the_cell's_moment_μB": 0, "highest_filled_orbital": {"eV": -0.09, "percent_on_the_guest": 0}, "lowest_empty_orbital": {"eV": 1.96, "percent_on_the_guest": 28}}, "+5": {"nearest_atoms_Å": {"O": [1.99]}, "guest_off_its_site_Å": 2.68, "largest_move_of_a_host_atom_Å": 0.3, "the_cell's_moment_μB": 0, "highest_filled_orbital": {"eV": 0.33, "percent_on_the_guest": 24}, "lowest_empty_orbital": {"eV": 2.99, "percent_on_the_guest": 0}}, "+3": {"nearest_atoms_Å": {"O": [2.01, 2.06, 2.65]}, "guest_off_its_site_Å": 1.56, "largest_move_of_a_host_atom_Å": 0.35, "the_cell's_moment_μB": 0, "highest_filled_orbital": {"eV": 0.26, "percent_on_the_guest": 25}, "lowest_empty_orbital": {"eV": 2.91, "percent_on_the_guest": 7}}, "+1": {"nearest_atoms_Å": {"Ti": [2.39, 2.4, 2.55], "O": [2.61, 2.64, 2.77, 2.77, 2.93]}, "guest_off_its_site_Å": 0.83, "largest_move_of_a_host_atom_Å": 0.42, "the_cell's_moment_μB": 0, "highest_filled_orbital": {"eV": 0.08, "percent_on_the_guest": 20}, "lowest_empty_orbital": {"eV": 2.96, "percent_on_the_guest": 0}}}}, "HSE06": {"moments_and_shares": "Hirshfeld's and Voronoi's, in our DFT code", "nearest_atoms_of_the_replaced_atom_Å": {"Ti": [1.93, 1.94, 1.98]}, "by_charge": {"+7": {"nearest_atoms_Å": {"O": [1.67, 1.69, 1.84, 1.88]}, "guest_off_its_site_Å": 1.99, "largest_move_of_a_host_atom_Å": 1.15, "the_cell's_moment_μB": 0, "highest_filled_orbital": {"eV": -0.05, "percent_on_the_guest": 0}, "lowest_empty_orbital": {"eV": 4.3, "percent_on_the_guest": 26}}, "+5": {"nearest_atoms_Å": {"O": [1.75, 1.91, 1.91]}, "guest_off_its_site_Å": 1.84, "largest_move_of_a_host_atom_Å": 0.44, "the_cell's_moment_μB": 0, "highest_filled_orbital": {"eV": 0.38, "percent_on_the_guest": 32}, "lowest_empty_orbital": {"eV": 3.98}}, "+3": {"nearest_atoms_Å": {"O": [1.98, 2.03, 2.63]}, "guest_off_its_site_Å": 1.6, "largest_move_of_a_host_atom_Å": 0.36, "the_cell's_moment_μB": 0, "highest_filled_orbital": {"eV": 0.5, "percent_on_the_guest": 28}, "lowest_empty_orbital": {"eV": 4.19, "percent_on_the_guest": 2}}, "+1": {"nearest_atoms_Å": {"Ti": [2.4, 2.4, 2.54], "O": [2.61, 2.63, 2.75, 2.75, 2.97, 2.99]}, "guest_off_its_site_Å": 0.81, "largest_move_of_a_host_atom_Å": 0.39, "the_cell's_moment_μB": 0, "highest_filled_orbital": {"eV": 0.2, "percent_on_the_guest": 26}, "lowest_empty_orbital": {"eV": 4.17, "percent_on_the_guest": 0}}}}, "DD-RSH-CAM": {"moments_and_shares": "Hirshfeld's and Voronoi's, in our DFT code", "nearest_atoms_of_the_replaced_atom_Å": {"Ti": [1.94, 1.94]}, "by_charge": {"+7": {"nearest_atoms_Å": {"O": [1.66, 1.67, 1.82, 1.87]}, "guest_off_its_site_Å": 2.0, "largest_move_of_a_host_atom_Å": 1.13, "the_cell's_moment_μB": 0, "highest_filled_orbital": {"eV": -0.04, "percent_on_the_guest": 0}, "lowest_empty_orbital": {"eV": 5.18, "percent_on_the_guest": 32}}, "+5": {"nearest_atoms_Å": {"O": [1.73, 1.9, 1.9]}, "guest_off_its_site_Å": 1.86, "largest_move_of_a_host_atom_Å": 0.46, "the_cell's_moment_μB": 0, "highest_filled_orbital": {"eV": 0.49, "percent_on_the_guest": 36}, "lowest_empty_orbital": {"eV": 4.88}}, "+3": {"nearest_atoms_Å": {"O": [2.03, 2.62]}, "guest_off_its_site_Å": 1.61, "largest_move_of_a_host_atom_Å": 0.37, "the_cell's_moment_μB": 0, "highest_filled_orbital": {"eV": 0.67, "percent_on_the_guest": 32}, "lowest_empty_orbital": {"eV": 5.16, "percent_on_the_guest": 2}}, "+1": {"nearest_atoms_Å": {"Ti": [2.4, 2.4, 2.54], "O": [2.61, 2.62, 2.74, 2.74, 2.98, 3.0]}, "guest_off_its_site_Å": 0.78, "largest_move_of_a_host_atom_Å": 0.39, "the_cell's_moment_μB": 0, "highest_filled_orbital": {"eV": 0.32, "percent_on_the_guest": 37}, "lowest_empty_orbital": {"eV": 5.15, "percent_on_the_guest": 0}}, "0": {"nearest_atoms_Å": {"Ti": [2.4, 2.41, 2.54], "O": [2.61, 2.63, 2.74, 2.75, 2.99]}, "guest_off_its_site_Å": 0.76, "largest_move_of_a_host_atom_Å": 0.4, "the_cell's_moment_μB": 1, "moment_on_the_guest_μB": 0.0, "highest_filled_orbital": {"eV": 2.81, "percent_on_the_guest": 0}, "lowest_empty_orbital": {"eV": 5.22, "percent_on_the_guest": 0}}}}}, "structure": {"host": {"relaxed_in": "r²SCAN", "relaxed_by": "our DFT code", "origin_choice": 2, "cell": {"a": 3.778, "c": 9.58}, "sites": [["Ti", "4a", 0, 0.75, 0.125], ["O", "8e", 0, 0.25, 0.0823]], "starting_structure": "a measured one from the Crystallography Open Database"}, "defect_in_r²SCAN": {"supercell_vectors_Å": [[0.0, 0.0, 9.58], [-7.555, 7.555, 0.0], [-9.444, -1.889, 4.79]], "the_16_nearest_atoms_from_the_guest_by_charge_Å": {"+7": [["O", 1.58, 0.0, 0.71], ["O", -1.59, 0.01, 0.71], ["O", 0.01, -1.82, 0.29], ["O", -0.01, 1.82, 0.28], ["Ti", -0.03, 2.21, -1.89], ["Ti", 0.03, -2.21, -1.9], ["O", 1.8, 1.81, -1.43], ["O", -1.79, -1.82, -1.44], ["O", 1.84, -1.87, -1.42], ["Ti", -2.05, -2.1, 0.48], ["Ti", 2.05, 2.12, 0.49], ["O", -1.84, 1.89, -1.42], ["Ti", -2.08, 2.12, 0.53], ["Ti", 2.08, -2.13, 0.53], ["O", 0.0, 0.01, 3.25], ["Ti", 2.0, -0.06, 2.97]], "+5": [["O", 0.01, -1.96, -0.12], ["O", -0.01, 1.97, -0.12], ["O", 1.95, -0.01, 0.31], ["O", -1.96, 0.01, 0.32], ["O", 0.0, 0.01, 2.87], ["Ti", -2.06, -2.06, 0.09], ["Ti", 2.06, 2.07, 0.09], ["Ti", -2.09, 2.06, 0.13], ["Ti", 2.09, -2.07, 0.12], ["Ti", -0.03, 2.16, -2.2], ["Ti", 0.03, -2.15, -2.2], ["O", -1.83, -1.82, -1.83], ["O", 1.84, 1.83, -1.83], ["Ti", 2.0, -0.05, 2.51], ["Ti", -2.0, 0.05, 2.51], ["O", 1.88, -1.89, -1.82]], "+3": [["O", 0.34, 1.98, 0.14], ["O", 0.37, -2.02, 0.17], ["O", 2.59, -0.03, -0.56], ["Ti", -1.62, 2.17, -0.08], ["Ti", -1.58, -2.21, -0.08], ["O", 0.45, -0.05, 2.76], ["O", 0.46, -0.04, -2.94], ["Ti", 0.4, 1.85, 2.32], ["Ti", -1.44, -0.02, -2.64], ["O", -1.53, 1.75, -1.93], ["O", -1.49, -1.81, -1.93], ["O", -1.47, 1.92, 1.87], ["O", -1.45, -1.96, 1.87], ["Ti", 2.44, 1.88, -0.15], ["Ti", 0.42, -1.97, 2.35], ["Ti", 2.45, -1.96, -0.14]], "+1": [["Ti", 0.85, 2.23, 0.17], ["Ti", 0.85, -2.23, 0.16], ["Ti", 0.79, 0.0, -2.43], ["O", -1.17, -2.27, 0.54], ["O", -1.16, 2.3, 0.54], ["O", 0.84, -1.9, -1.83], ["O", 0.84, 1.9, -1.83], ["O", -2.91, 0.0, -0.3], ["O", 0.78, 1.99, 2.09], ["O", -1.12, 0.0, -2.79], ["O", 0.78, -2.03, 2.1], ["O", -1.05, 0.02, 2.84], ["O", 2.65, -1.85, 0.48], ["O", 2.66, 1.85, 0.49], ["Ti", -1.14, -1.92, 2.46], ["Ti", -1.14, 1.94, 2.47]]}}}, "notes": {"on all the methods": ["Charges from +7 to −1 were calculated, in a supercell of 72 atoms whose images lie 9.6 Å apart. There, at one mean-value k-point, away from Γ, VASP relaxed 120 defect structures with PBEsol, and then, with r²SCAN, the best at each charge that the defect held. A relaxation stops, often at its first step in the second functional, once it is predicted to gain under 4 meV more in the first or 8 meV in the second (16 after its first step), and that gain is counted. One that runs out of steps may have up to 50 meV left. The size correction (after Kumagai and Oba) uses a static permittivity of 27 to 58 by axis. Of the structures in PBEsol, 68 began from random distortions, at charges of +7, +6, +5, +4, +3, +2 and +1, and one of these came to no usable end. Where PBEsol left other forms near the best there, the lowest few were relaxed in r²SCAN too. Last, 14 in PBEsol began from the best structure of a nearby charge. That stage found no clearly lower state that is counted. Since the first supercell's size can decide between close structures, seven more of them, at charges of +7, +6 and +5, were relaxed in r²SCAN in a larger one too. So were two that came of relaxing a winner's structure at a nearby charge in the first supercell, at charges of +6 and +5. For the charge +7 such a structure lies 0.19 eV (5% of HSE06's gap) below the earlier choice there, and 0.26 eV above it in the first supercell. It takes that one's place in both cells. For the charge +6 such a structure lies 0.47 eV (13% of HSE06's gap) below the earlier choice there, and 0.29 eV below it in the first supercell. It began from a structure that had won at +7, and takes the earlier one's place in both cells. For the charge +5 such a structure lies 0.15 eV (4% of HSE06's gap) below the earlier choice there, and 0.06 eV below it in the first supercell. It began from a structure that had won at +7, and takes the earlier one's place in both cells. Unless it was supplied later, a structure that was replaced didn't go on to the hybrids, in which it could be the lower. After all that, two more structures were supplied, since other runs of ours suggested a lower state or a further stable charge. At +7 and +5 there were two from an earlier pass of this study, which the present one had replaced or dropped. Each was relaxed in r²SCAN in the first supercell and, if it was sound there, in the larger one, which decides. At +7 and +5 it gave no clearly lower state that is counted in r²SCAN.", "No charge more positive than +7 was calculated, though it may reach one, so a level may be missing, and the formation energy too high.", "Only the nearest neighbours are listed, so longer bonds may be left out.", "Every value leaves out spin–orbit coupling, which in r²SCAN hardly changes the host's gap.", "The host was relaxed with its symmetry kept. On a coarser k-mesh that both codes took, VASP's gap with the supercell's PAW files differs from our DFT code's in HSE06 by −0.082 eV (−2.3%), and in DD-RSH-CAM by −0.095 eV (−2.1%). The conduction-band bottom is set by our DFT code's gap, so depths below it from VASP's cells would change by as much against VASP's own.", "DD-RSH-CAM's share of exact exchange comes from the electronic permittivity in r²SCAN, and wasn't made self-consistent. Fitted to the screening in the random-phase approximation on r²SCAN's bands, its inverse range is 1.39 Å⁻¹.", "The search can still miss a lower structure. In 91 settled defects of a random sample, twelve further random starting structures at each charge that they held lowered the least energy at some Fermi level by over 0.1 eV in 11, in r²SCAN's first supercell. The median of those falls was 0.4 eV (17% of the gap), and the largest 1.9 eV. Counting unstable charges too, 27 of 424 states fell by over 0.1 eV. This record's values include no such further random structures.", "To scale any error here, 0.1 eV is 2.8% of this crystal's gap in HSE06. The tests and other runs of ours that the methods' notes cite mostly used earlier builds of the programs."], "on r²SCAN": ["Aligned by the mean electrostatic potential, HSE06's valence-band top lies 0.63 eV below r²SCAN's, and its conduction-band bottom 0.49 eV above r²SCAN's, whose gap is 2.51 eV with the supercell's settings. Unless it is said below, a deep level stays put while those edges move, so its depth changes by that edge's shift.", "With r²SCAN, VASP also relaxed the states that are stable or nearly so in a larger supercell, of 144 atoms whose images lie 12.2 Å apart, and corrected them likewise. That changed their energies by +0.96 eV at +7, +0.67 eV at +6, +0.52 eV at +5, +0.34 eV at +4, +0.10 eV at +3, +0.07 eV at +2 and 0.00 eV at +1. The results include those changes, while the structures and the relaxation that follows a capture are the first cell's. Any other charge takes the change of the nearest one that was repeated, or of that one's earlier structure where the larger cell chose another. Counting from the valence-band top, and with the structures that the larger cell chose, the first cell alone gave (+7/+5) at 1.04 eV; (+5/+3) at 1.40 eV; (+3/+1) at 1.51 eV; (+1/0) shallow, under 0.01 eV from the conduction-band bottom by a hydrogen-like model. A still larger cell might move (+7/+5) and (+5/+3) by up to as much again, either way.", "The level (+7/+5) takes more than one electron at once, but there the charge +6 lies 0.01 eV higher, so near that a negative U isn't shown. The level (+5/+3) takes more than one electron at once (negative U), and there the charge +4 lies 0.29 eV higher. The level (+3/+1) takes more than one electron at once (negative U), and there the charge +2 lies 0.37 eV higher. The level (+1/0) is shallow: no deeper state of its electron was found by a search that began in PBEsol, and a hydrogen-like model with a calculated band mass of 0.63 free-electron masses binds it by under 0.01 eV.", "At a charge of +1, it has 3 Ti at 2.39 to 2.55 Å and 4 O at 2.61 to 2.77 Å, where O had 3 Ti at 1.93 to 1.99 Å and 4 O at 2.46 to 2.79 Å, and lies 0.8 Å off the site. At a charge of +3, it has 2 O at 2.01 to 2.06 Å, where O had 3 Ti at 1.93 to 1.99 Å (of which 3 Ti are now 2.71 to 3.00 Å away), and lies 1.6 Å off the site. At a charge of +7, it has 4 O at 1.74 to 1.84 Å, where O had 3 Ti at 1.93 to 1.99 Å (of which 3 Ti are now 2.91 to 4.50 Å away), and lies 2.3 Å off the site.", "At a charge of +2 the defect can capture a hole from the valence-band top, which frees 1.83 eV. The atoms then move, by 5.5 amu^½ Å in mass-weighted distance, and give 1.56 eV to phonons, so the emission peaks at 0.28 eV. Of that relaxation, 0.29 eV is the correction for the cell's size, mostly for the ions' polarisation beyond it. The motion and its forces are only those within the cell. The two states' parabolas cross 0.01 eV up, which is the classical barrier to capture without light. Any error in HSE06's gap passes into these energies. This capture is at the level (+3/+2), 1.83 eV above the valence-band top and 1.80 eV below the conduction-band bottom. That isn't among the levels above, since the state at a charge of +2 misses being stable by 0.37 eV where it comes nearest. In that state, with one unpaired electron and 74% of the atoms' spin on one O and one Br, it has 4 O at 2.30 to 2.80 Å and 3 Ti at 2.42 to 2.64 Å, where O had 3 Ti at 1.93 to 1.99 Å and 3 O at 2.46 to 2.79 Å, and lies 1.0 Å off the site. With the atoms held, the captured hole's level lies near its band as the supercell's own run has that, which needn't be at the edge from which these energies count. So it may be mixed with that band's states, which would weaken the forces, and the phonons' energy, the Huang–Rhys factor and any emission's width aren't settled. By these energies so much of what the capture frees goes to phonons that it would hardly give light, so its peak is only for information. The hole is taken from its band's edge, though by this method it first traps itself in this crystal, by 0.35 eV, which would lower the zero-phonon line by as much. In our tests of an earlier version of this method in GaN, emission peaks were 0.15 to 0.9 eV too low, or 4 to 26% of its gap.", "At a charge of +7 the correction for the cell's size is 2.5 eV. It takes the charge as a point, and hasn't been tested here at so high a charge, so what rests on that state is less sure than usual. At a charge of −1 the extra electrons spread widely from each of the search's usual starting structures that settled in PBEsol, whose conduction band lies too low. So four distorted starting structures were relaxed again at a k-point where that band lies 0.21 eV higher. None gave a settled structure with those electrons localised in the gap. A DX centre isn't ruled out.", "Br₂ and O₂ are taken as no richer than at 1000 K and 1 bar, and all else is at 0 K. With the Fermi level less than 1.22 eV above the valence-band top its energy is below zero, so it would form until it had pushed the Fermi level back.", "The size correction reaches 2.5 eV in the first supercell, so the energy at a charge of +7 and +6 is less sure. In such a compound of Ti, HSE06's gap may be too wide as well as too narrow, and the levels' depths err with it. The edges' error also passes into the formation energies of charged states, and of those with a shallow or localised carrier.", "The chemical potentials rest on energies at 0 K in r²SCAN, by our DFT code, of the elements, the host and any competing phases, each relaxed within its symmetry and searched for lower magnetic states in small cells. Those phases were picked from lists of known and predicted crystals by earlier calculations and learned potentials' estimates, so one may have been missed. Unmeasured cells that seem to be only the host with a little of the guest weren't counted.", "At a charge of +5 and +7 it has moved so far that it is really an interstitial beside a vacancy."], "on HSE06": ["Our DFT code then relaxed the perfect cell and ten of the defect's structures in HSE06, on the same lattice. The perfect cell's atoms moved by up to 0.01 Å, which gained 0.06 eV, and the defect's structures were given the same moves beforehand. The valence-band top and the gap of 3.67 eV are HSE06's by our DFT code for the crystal's own cell, whose atoms were relaxed likewise, but on a k-mesh and with its symmetry kept. That widened the gap by 0.04 eV.", "At each structure's end our DFT code searched for a lower electronic state, with the net spin free. The atoms were held in that search, so it can miss a state that is lower only once they have moved. For the states that count it found none more than 0.03 eV lower.", "Last, this hybrid relaxed the defect straight from each supplied structure. At +7 and +5 that gave the state that counts, whose gain on relaxing is from there.", "With r²SCAN, VASP also relaxed the states that are stable or nearly so in a larger supercell, of 144 atoms whose images lie 12.2 Å apart, and corrected them likewise. That changed their energies by +0.96 eV at +7, +0.67 eV at +6, +0.52 eV at +5, +0.34 eV at +4, +0.10 eV at +3, +0.07 eV at +2 and 0.00 eV at +1. HSE06 wasn't run in that cell, and its energies at those charges are given the same changes. A still larger cell might move a level by up to as much again, either way. Any other charge takes the change of the nearest one that was repeated, or of that one's earlier structure where the larger cell chose another. But the hybrid's state takes +1.42 eV at +7 and +0.62 eV at +5 instead, which is r²SCAN's change for another of its structures or spins.", "As the Fermi level rises through the gap, the defect's charge goes from +7 to +5, then +3, then +1, then 0. (+7/+5) lies 1.10 eV above the valence-band top and 2.58 eV below the conduction-band bottom. It takes more than one electron at once (negative U), and there the charge +6 lies 0.17 eV higher. (+5/+3) lies 1.40 eV above the valence-band top and 2.27 eV below the conduction-band bottom. It takes more than one electron at once (negative U), and there the charge +4 lies 0.36 eV higher. (+3/+1) lies 1.64 eV above the valence-band top and 2.03 eV below the conduction-band bottom. It takes more than one electron at once (negative U), and there the charge +2 lies 0.51 eV higher. (+1/0) is shallow: no deeper state of its electron was found, and a hydrogen-like model with a calculated band mass of 0.63 free-electron masses binds it by under 0.01 eV. No negative state was found to be stable in the gap.", "Counting from the valence-band top, the study from r²SCAN's energies, in HSE06's gap of 3.63 eV on r²SCAN's structure, has (+7/+5) at 0.81 eV; (+5/+3) at 1.18 eV; (+3/+1) at 1.46 eV; (+1/0) shallow, under 0.01 eV from the conduction-band bottom by a hydrogen-like model.", "In HSE06 some of the charge is in a band at a charge of 0, so that state is left out.", "The defect's own relaxation in HSE06 gained 0.00 eV at +7, 0.11 eV at +6, 0.04 eV at +5, 0.08 eV at +4, 0.08 eV at +3, 0.05 eV at +2 and 0.04 eV at +1.", "The following capture's numbers are only for information, and aren't settled, since one of its two states isn't counted as stable. At a charge of +5 the defect can capture an electron from the conduction-band bottom, which frees 1.91 eV. Of that relaxation, 0.20 eV is the correction for the cell's size, mostly for the ions' polarisation beyond it. The motion and its forces are only those within the cell. By the forces that set off that motion, the phonons' mean energy is 59 meV, and so the Huang–Rhys factor is 29. That makes the band 0.75 eV wide at half its height in the cold, and 0.83 eV at 300 K. The two states' parabolas cross 0.01 eV up, which is the classical barrier to capture without light. Any error in HSE06's gap passes into these energies. This capture is at the level (+5/+4), 1.76 eV above the valence-band top and 1.91 eV below the conduction-band bottom. That isn't among the levels above, since the state at a charge of +4 misses being stable by 0.36 eV where it comes nearest.", "At a charge of +7 the correction for the cell's size is 0.6 eV. It takes the charge as a point, and hasn't been tested here at so high a charge, so what rests on that state is less sure than usual. At a charge of −1 the extra electrons spread widely from each of the search's usual starting structures that settled in PBEsol, whose conduction band lies too low. So four distorted starting structures were relaxed again at a k-point where that band lies 0.21 eV higher. None gave a settled structure with those electrons localised in the gap. A DX centre isn't ruled out.", "These further numbers aren't settled. A state at a charge of 0 isn't counted, since some of the charge is in a band. If it is counted, then by HSE06's own states, at +7, +6, +5, +4, +3, +2, +1 and 0, (+1/0) lies 0.27 eV inside the conduction band. The energy of so spread an electron depends on the cell. At its one k-point, the perfect crystal's lowest empty level lies 0.46 eV above the conduction-band bottom, and the electron gains up to 0.16 eV by exchange with itself.", "A shallow level's depth isn't the hybrid's own, since the model takes the mass and permittivity that the study in r²SCAN used. In such a compound of Ti, HSE06's gap may be too wide as well as too narrow, and the levels' depths err with it.", "At a charge of +7 it has moved so far that it is really an interstitial beside a vacancy."], "on DD-RSH-CAM": ["Our DFT code then relaxed the perfect cell and ten of the defect's structures in DD-RSH-CAM, on the same lattice. The perfect cell's atoms moved by up to 0.02 Å, which gained 0.19 eV, and the defect's structures were given the same moves beforehand. The valence-band top and the gap of 4.66 eV are DD-RSH-CAM's by our DFT code for the crystal's own cell, whose atoms were relaxed likewise, but on a k-mesh and with its symmetry kept. That widened the gap by 0.09 eV. DD-RSH-CAM's share of exact exchange falls from 100% at short range to 17% at long range, which is the inverse of the crystal's electronic permittivity, and is half way between at 0.3 Å. Where a band edge is made of d levels whose shell isn't full, DD-RSH-CAM's gap can be far too wide: by 1 to 3 eV in the monoxides from MnO to NiO (Liu et al., 2020, J. Phys.: Condens. Matter 32, 015502). In our tests it is 0.7 eV too wide in TiO₂, whose shell is empty, and in LiCoO₂, whose cobalt has no moment, it is 6.5 eV where HSE06 gives 4.2.", "At each structure's end our DFT code searched for a lower electronic state, with the net spin free. The atoms were held in that search, so it can miss a state that is lower only once they have moved. For the states that count it found none more than 0.03 eV lower.", "Last, this hybrid relaxed the defect straight from each supplied structure. At +7 and +5 that gave the state that counts, whose gain on relaxing is from there.", "With r²SCAN, VASP also relaxed the states that are stable or nearly so in a larger supercell, of 144 atoms whose images lie 12.2 Å apart, and corrected them likewise. That changed their energies by +0.96 eV at +7, +0.67 eV at +6, +0.52 eV at +5, +0.34 eV at +4, +0.10 eV at +3, +0.07 eV at +2 and 0.00 eV at +1. DD-RSH-CAM wasn't run in that cell, and its energies at those charges are given the same changes. A still larger cell might move a level by up to as much again, either way. Any other charge takes the change of the nearest one that was repeated, or of that one's earlier structure where the larger cell chose another. But the hybrid's state takes +1.42 eV at +7 and +0.62 eV at +5 instead, which is r²SCAN's change for another of its structures or spins.", "As the Fermi level rises through the gap, the defect's charge goes from +7 to +5, then +3, then +1, then 0. (+7/+5) lies 1.65 eV above the valence-band top and 3.01 eV below the conduction-band bottom. It takes more than one electron at once (negative U), and there the charge +6 lies 0.30 eV higher. (+5/+3) lies 1.94 eV above the valence-band top and 2.72 eV below the conduction-band bottom. It takes more than one electron at once (negative U), and there the charge +4 lies 0.26 eV higher. (+3/+1) lies 2.12 eV above the valence-band top and 2.54 eV below the conduction-band bottom. It takes more than one electron at once (negative U), and there the charge +2 lies 0.35 eV higher. (+1/0) lies 4.34 eV above the valence-band top and 0.32 eV below the conduction-band bottom. No negative state was found to be stable in the gap.", "Counting from the valence-band top, the study from r²SCAN's energies, in HSE06's gap of 3.6 eV, has (+7/+5) at 0.81 eV; (+5/+3) at 1.18 eV; (+3/+1) at 1.46 eV; (+1/0) shallow, under 0.01 eV from the conduction-band bottom by a hydrogen-like model. That puts (+7/+5) 2.82 eV, (+5/+3) 2.45 eV and (+3/+1) 2.17 eV below HSE06's conduction-band bottom.", "At a charge of +1, it has 3 Ti at 2.40 to 2.54 Å and 4 O at 2.61 to 2.74 Å, where O had 3 Ti at 1.94 to 1.96 Å and 4 O at 2.43 to 2.81 Å, and lies 0.8 Å off the site. At a charge of 0, with one unpaired electron and 81% of the atoms' spin on one Ti, it has 3 Ti at 2.40 to 2.54 Å and 4 O at 2.61 to 2.75 Å, where O had 3 Ti at 1.94 to 1.96 Å and 4 O at 2.43 to 2.81 Å, and lies 0.8 Å off the site. At a charge of +5, it has 3 O at 1.73 to 1.90 Å, where O had 3 Ti at 1.94 to 1.96 Å (of which 3 Ti are now 2.94 to 3.23 Å away), and lies 1.9 Å off the site. At a charge of +7, it has 4 O at 1.66 to 1.87 Å, where O had 3 Ti at 1.94 to 1.96 Å (of which 3 Ti are now 3.08 to 3.44 Å away), and lies 2.0 Å off the site, and 2 O atoms have moved 0.9 to 1.1 Å towards the defect's site.", "The defect's own relaxation in DD-RSH-CAM gained 0.08 eV at +7, 0.22 eV at +6, 0.01 eV at +5, 0.22 eV at +4, 0.16 eV at +3, 0.13 eV at +2, 0.09 eV at +1 and 0.46 eV at 0.", "The following capture's numbers are only for information, and aren't settled, since one of its two states isn't counted as stable. At a charge of +5 the defect can capture an electron from the conduction-band bottom, which frees 2.47 eV. Of that relaxation, 0.21 eV is the correction for the cell's size, mostly for the ions' polarisation beyond it. The motion and its forces are only those within the cell. By the forces that set off that motion, the phonons' mean energy is 60 meV, and so the Huang–Rhys factor is 33. That makes the band 0.81 eV wide at half its height in the cold, and 0.89 eV at 300 K. The two states' parabolas cross 0.03 eV up, which is the classical barrier to capture without light. Any error in DD-RSH-CAM's gap passes into these energies. This capture is at the level (+5/+4), 2.19 eV above the valence-band top and 2.47 eV below the conduction-band bottom. That isn't among the levels above, since the state at a charge of +4 misses being stable by 0.26 eV where it comes nearest.", "At a charge of +7 the correction for the cell's size is 0.7 eV. It takes the charge as a point, and hasn't been tested here at so high a charge, so what rests on that state is less sure than usual. At a charge of −1 the extra electrons spread widely from each of the search's usual starting structures that settled in PBEsol, whose conduction band lies too low. So four distorted starting structures were relaxed again at a k-point where that band lies 0.21 eV higher. None gave a settled structure with those electrons localised in the gap. A DX centre isn't ruled out.", "At a charge of +7 it has moved so far that it is really an interstitial beside a vacancy."]}, "run_times": ["HSE06 single point, with a search for lower states, in our DFT code, 2 runs (72 atoms): 349 to 566 s each on 8 vCPUs (AMD EPYC, Intel Xeon).", "HSE06 relaxation, with a search for lower states, in our DFT code, 11 runs (72 atoms): 170 to 3,300 s each on 8 vCPUs (AMD EPYC, Intel Xeon).", "HSE06 band edges of the host in our DFT code (6 atoms): 8 s on 16 vCPUs (AMD EPYC).", "HSE06 relaxation of the host's own cell in our DFT code (6 atoms): 70 s on 8 vCPUs (Intel Xeon).", "HSE06 band edges of the host in our DFT code (6 atoms): 18 s on 8 vCPUs (AMD EPYC).", "DD-RSH-CAM single point, with a search for lower states, in our DFT code, 2 runs (72 atoms): 396 to 555 s each on 8 vCPUs (AMD EPYC).", "DD-RSH-CAM relaxation, with a search for lower states, in our DFT code, 11 runs (72 atoms): 197 to 2,680 s each on 8 vCPUs (AMD EPYC, Intel Xeon).", "DD-RSH-CAM band edges of the host in our DFT code (6 atoms): 13 s on 16 vCPUs (AMD EPYC).", "DD-RSH-CAM relaxation of the host's own cell in our DFT code (6 atoms): 35 s on 8 vCPUs (AMD EPYC).", "DD-RSH-CAM band edges of the host in our DFT code (6 atoms): 32 s on 8 vCPUs (AMD EPYC).", "HSE06 single point of a reference in our DFT code, 2 runs (2 to 4 atoms): 10 to 15 s each on 8 vCPUs (AMD EPYC).", "r²SCAN single point, with a search for lower states, in our DFT code, 5 runs (72 atoms): 30 to 282 s each on 8 vCPUs (AMD EPYC, Intel Xeon).", "r²SCAN single point of a reference in our DFT code, 2 runs (2 to 4 atoms): 4 to 9 s each on 8 vCPUs (AMD EPYC, Intel Xeon).", "G₀W₀ of the host in our DFT code (6 atoms): 8 s on 16 vCPUs (AMD EPYC).", "G₀W₀ of a doped supercell in our DFT code, 2 runs (72 atoms): 52 to 116 s each on 16 vCPUs (Intel Xeon)."]}